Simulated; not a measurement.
{"formula": "KAsF6", "space_group": "R-3m", "property": "point defect", "of": {"defect": "O on F's site"}, "method": {"name": "HSE06 supercell at one k-point, with the atoms held where r²SCAN left them after a search in PBEsol, and corrected for its size", "program": "VASP 6.6.1, with our DFT code for the band gap and the permittivities, and pydefect 0.10.1 for the correction"}, "notes": ["Charges from +3 to −1 were calculated, in a supercell of 64 atoms whose images lie 9.8 Å apart. There, at one mean-value k-point, away from Γ, VASP relaxed 21 defect structures with PBEsol, and then, with r²SCAN, the best at each charge that the defect held. A relaxation stops, often at its first step in the second functional, once it is predicted to gain under 4 meV more in the first or 8 meV in the second, and that gain is counted. One that runs out of steps may have up to 50 meV left. The size correction (after Kumagai and Oba) uses a static permittivity of 4.6 to 5.3 by axis.", "Each charge's spin was chosen at a k-point that splits degenerate levels, and in PBEsol unless another came close there, so a higher one may be the true one. Only the nearest neighbours are listed, so longer bonds may be left out.", "The remaining notes are on the crystal's structure and ground state.", "A measured crystal that otherwise matches it is reported with a distortion to a lower symmetry, which the calculated one lacks.", "The gap of a halide in r²SCAN is typically 25 to 35% too narrow, by our tests."], "caution": "Some of these results are doubtful; see the notes after them.", "values": {"host_band_gap_eV": 7.96, "stable_charges": [2, 1, 0, -1], "transition_levels": [{"charges": "+2/+1", "above_valence_band_eV": 0.55, "below_conduction_band_eV": 7.41}, {"charges": "+1/0", "above_valence_band_eV": 1.54, "below_conduction_band_eV": 6.42}, {"charges": "0/-1", "above_valence_band_eV": 4.77, "below_conduction_band_eV": 3.19}]}, "structure": {"cell": {"a": 7.376, "c": 7.153}, "sites": [["K", "3a", 0, 0, 0], ["As", "3b", 0, 0, 0.5], ["F", "18h", 0.1104, 0.8896, 0.6424]], "relaxed_in": "r²SCAN", "starting_structure": "a calculated one from the Materials Project"}, "ground_state": {"method": "r²SCAN", "program": "our DFT code", "energy_above_hull_meV_per_atom": 0, "magnetic_order": "none"}, "notes_on_the_results": {"notes": ["VASP then ran HSE06 on four of the defect's structures and on the perfect cell, with the atoms held. Those are the states that were stable in r²SCAN or might become so, and the hybrid hasn't tested any other charge. The valence-band top is the perfect cell's highest level, moved by r²SCAN's step from its k-point to the true top, and the gap of 8.0 eV is HSE06's by our DFT code.", "As the Fermi level rises through the gap, the defect's charge goes from +2 to +1, then 0, then −1. (+2/+1) lies 0.55 eV above the valence-band top and 7.41 eV below the conduction-band bottom. (+1/0) lies 1.54 eV above the valence-band top and 6.42 eV below the conduction-band bottom. (0/−1) lies 4.77 eV above the valence-band top and 3.19 eV below the conduction-band bottom.", "Counting from the valence-band top, the study from r²SCAN's energies, in the same gap, has (+2/+1) at 0.44 eV; (+1/0) at 1.52 eV; (0/−1) at 4.75 eV.", "At a charge of −1, it has 1 As at 1.65 Å, where F had 1 As at 1.74 Å. At a charge of 0, with one unpaired electron and 92% of the atoms' spin on one O, it has 1 As at 1.78 Å, where F had 1 As at 1.74 Å. At a charge of +1, with two unpaired electrons and 88% of the atoms' spin on one O, it has 1 As at 2.03 Å, 3 F at 2.37 to 2.46 Å and 1 K at 2.83 Å, where F had 1 As at 1.74 Å, 1 F at 2.48 Å and 1 K at 2.85 Å, and lies 0.7 Å off the site. At a charge of +2, with one unpaired electron and 79% of the atoms' spin on one O, it has 1 F at 1.37 Å, where F had 1 As at 1.74 Å (of which 1 As is now 2.15 Å away), and one F atom has moved 1.5 Å towards the defect's site.", "At a charge of +2, HSE06 leaves a force of 1.6 eV/Å, net of any in the perfect cell, on an atom, so that state might gain up to some tenths of an eV by relaxing.", "At a charge of +2, +1, 0 and −1 at least one starting structure didn't settle, or rearranged the whole cell, and is left out.", "In r²SCAN another spin lay about as low at a charge of +1. The hybrid wasn't run with that spin, so such a charge may be more stable than it seems here.", "In the study in r²SCAN, the last hole at a charge of +2 and +1 is bound hardly more deeply, if at all, than one that traps itself in the perfect crystal, which gains 1.40 eV with its self-interaction avoided. So it may belong or pass to the host, and those charges may not be stable. HSE06 often makes so wide a gap too narrow, by a few tenths of an eV or, in the widest, by over 2 eV, so levels may lie further from one edge or both than is given, and one just inside the true gap may be missed.", "Another form of this crystal is 2 meV per atom lower, so this one may be unstable to a distortion that this supercell can't hold."], "on_the_method": {"known_error": "Only two deep acceptors' levels were checked, which were 0.06 and 0.13 eV deeper than measured."}}, "run_times": {"this_property": ["Our DFT code, r²SCAN single point (8 atoms, 100 k-points): 7 s on 4 vCPUs (AMD EPYC).", "Our DFT code, HSE06 single point (8 atoms, 54 k-points): 8 s on 16 vCPUs (AMD EPYC).", "Our DFT code, r²SCAN single point with band energies (8 atoms, 160 k-points, bands at 4 k-points): 10 s on 4 vCPUs (AMD EPYC).", "Our DFT code, r²SCAN DFPT Γ-point phonons, permittivity and Born charges with their ground state (8 atoms, 100 k-points, further k-points of its own for the field's response): 16 s on 16 vCPUs (AMD EPYC).", "pydefect, finite-size charge corrections, 26 runs: 2 to 4 s each on 4 vCPUs (AMD EPYC), summing to 58 s.", "Its runs, timed or not, include those on the perfect crystal, and the semilocal search for the defect's structures."]}}